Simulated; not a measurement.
{"formula": "VWMo6", "space_group": "Cmmm", "property": "relaxed structure and formation energy", "method": {"name": "r²SCAN", "program": "dft", "known_error": "On alloys and other crystals with few anions or none in our tests, it missed measured formation enthalpies by 0.05 eV per atom and volumes by 1.5% on average. Its competing phases and elements may have used any of our builds. Put on one zero, their energies agreed within 0.13 meV per atom in nine of ten, but about one magnetic run in fifty ended in another state."}, "notes": ["A learned potential took the relaxation's first steps, and DFT finished it. No distortion of lower symmetry was looked for, except any that an order of spins or orbitals brings, so the crystal may be unstable against one.", "The values with spin–orbit coupling rest on a further run, with no atom moved. All the others leave it out.", "The hull is built from a list of measured and predicted phases of these elements, in the same method. Most of those were relaxed by a learned potential and then loosely by DFT, which in a few left the potential's cell as it was.", "In our tests the cohesive energies of 22 transition metals missed by 0.4 eV per atom on average, and a compound carries its elements' errors in proportion.", "The states at the Fermi level are averaged over about 0.1 eV.", "A label such as Mo1 counts that element's sites, in the structure's order.", "The formation energy is relative to bcc V, bcc W and bcc Mo."], "structure": {"cell": {"a": 6.268, "b": 8.863, "c": 4.427}, "sites": [["V", "2a", 0, 0, 0], ["W", "2b", 0.5, 0, 0], ["Mo", "4e", 0.25, 0.25, 0], ["Mo", "4h", 0.2473, 0, 0.5], ["Mo", "4j", 0, 0.2487, 0.5]], "relaxed_in": "r²SCAN", "before_relaxation": {"source": "a calculated one from the Alexandria database", "space_group": "Cmmm", "cell": {"a": 6.3, "b": 8.9, "c": 4.453}, "sites": [["V", "2a", 0, 0, 0], ["W", "2b", 0.5, 0, 0], ["Mo", "4e", 0.25, 0.25, 0], ["Mo", "4h", 0.2468, 0, 0.5], ["Mo", "4j", 0, 0.2489, 0.5]]}}, "values": {"formation_energy_eV_per_atom": -0.06, "energy_above_hull_meV_per_atom": 2, "cohesive_energy_eV_per_atom": 5.86, "band_gap_eV": 0.0, "states_at_fermi_level_per_eV_per_atom": 0.47, "unenhanced_sommerfeld_coefficient_mJ_per_K2_per_mol_of_atoms": 1.12, "density_g_per_cm3": 10.94, "volume_Å3_per_atom": 15.37, "magnetic_order": "none", "formation_energy_with_spin_orbit_eV_per_atom": -0.057, "band_gap_with_spin_orbit_eV": 0.0, "states_at_fermi_level_with_spin_orbit_per_eV_per_atom": 0.47, "dimensions_of_bonding": 3, "is_polar": false, "nearest_neighbours_Å": {"Mo–Mo": 2.69, "V–Mo": 2.7, "W–Mo": 2.71}, "neighbours": {"V": "12 Mo (4 at 2.70, 4 at 2.71 and 4 at 3.12 Å) and 2 W at 3.13 Å", "W": "12 Mo (4 at 2.71, 4 at 2.72 and 4 at 3.14 Å) and 2 V at 3.13 Å", "Mo1": "10 Mo (4 at 2.71 and 6 at 3.13 Å), 2 V at 2.71 Å and 2 W at 2.71 Å", "Mo2": "10 Mo (4 at 2.69 to 2.73 and 6 at 3.10 to 3.17 Å), 2 V at 2.70 Å and 2 W at 2.72 Å", "Mo3": "10 Mo (8 at 2.69 to 2.73 and 2 at 3.13 Å), 2 V at 3.12 Å and 2 W at 3.14 Å"}, "lowest_mixture_of_other_formulas": [{"formula": "VWMo4", "space_group": "Cmmm", "share_of_atoms": 0.5, "formation_energy_eV_per_atom": -0.082, "structure_is_from": "Alexandria"}, {"formula": "VMo11", "space_group": "Immm", "share_of_atoms": 0.4, "formation_energy_eV_per_atom": -0.041, "structure_is_by_analogy": true}, {"formula": "VW5Mo6", "space_group": "Immm", "share_of_atoms": 0.1, "formation_energy_eV_per_atom": -0.048, "structure_is_from": "Alexandria"}], "energy_above_that_mixture_meV_per_atom": 2}, "notes_on_the_results": {"notes": ["Another structure of this formula, one from OQMD in space group P4/mmm, lies 1 meV per atom above the crystal, which counts as a tie, and has nearly the same volume.", "No lower state came from starting with parallel or opposed spins."]}, "run_times": {"relaxation_and_ground_state": ["The learned potential PET-OMat, first guess at the structure, which DFT may not use (8 atoms): 8 s on 4 vCPUs (AMD EPYC).", "r²SCAN single point, 9 runs: from 8 s (8 atoms, 240 k-points, light settings) to 36 s (16 atoms, 120 k-points, spin-polarised, light settings) on 4 vCPUs (AMD EPYC), summing to 2.4 min.", "r²SCAN single point, 4 runs (16 atoms, spin-polarised, light settings): from 12 s (144 k-points) to 14 s (128 k-points) on 16 vCPUs (AMD EPYC), summing to 50 s.", "r²SCAN relaxation, 2 runs (8 atoms, 5 steps): 9 s (288 k-points) and 15 s (720 k-points) on 16 vCPUs (AMD EPYC).", "r²SCAN single point with band energies (8 atoms, 420 k-points, bands at 283 k-points): 12 s on 16 vCPUs (AMD EPYC).", "r²SCAN single point with density of states (8 atoms, 216 k-points, 1,728-point k-mesh for the density of states): 11 s on 16 vCPUs (AMD EPYC).", "r²SCAN+SOC single point with density of states (8 atoms, 216 k-points, 1,728-point k-mesh for the density of states): 22 s on 16 vCPUs (AMD EPYC).", "Together these used 42 vCPU-minutes."]}}